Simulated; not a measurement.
{"formula": "Ba3Au3Sn8", "space_group": "C2/m", "property": "Bader charges", "method": {"name": "r²SCAN, with Bader's analysis of the density", "program": "our DFT code", "known_error": "In our tests on over 100 crystals, our DFT code's and VASP's mean charges of an element differed by 0.01 e in the median, and by about 0.3 e at most, in perchlorates, where our DFT code's match a calculation with all the electrons."}, "notes": ["Sites are numbered by element in the order of the structure's list, and are given only where an element's atoms differ by 0.05 e or more.", "A Bader charge is not an oxidation state: in a salt it's usually smaller, and in an alloy it also counts how the atoms share the space.", "Our own script averages the atoms' charges, and gives any maximum of the density on a bond between two like atoms of a non-metal or metalloid to those atoms.", "Electrons between the atoms, as in an electride, count as an atom's unless the density has a maximum there.", "The values leave out spin–orbit coupling."], "structure": {"cell": {"a": 18.568, "b": 4.622, "c": 10.679, "beta": 114.27}, "sites": [["Ba", "2a", 0, 0, 0], ["Ba", "4i", 0.2789, 0, 0.3088], ["Au", "2c", 0, 0, 0.5], ["Au", "4i", 0.3329, 0, 0.9482], ["Sn", "4i", 0.1242, 0, 0.4291], ["Sn", "4i", 0.1744, 0, 0.9128], ["Sn", "4i", 0.388, 0, 0.7458], ["Sn", "4i", 0.4644, 0, 0.2937]], "relaxed_in": "r²SCAN", "starting_structure": "a calculated one from the Alexandria database"}, "values": {"mean_charges_e": {"Ba": 1.27, "Au": -0.96, "Sn": -0.12}, "charges_of_unlike_sites_e": {"Au1": -0.8, "Au2": -1.04, "Sn1": -0.26, "Sn2": 0.05, "Sn3": -0.39, "Sn4": 0.14}, "mean_basin_volumes_Å3": {"Ba": 28.2, "Au": 29.1, "Sn": 30.7}}, "ground_state": {"method": "r²SCAN", "program": "our DFT code", "energy_above_hull_meV_per_atom": 96, "magnetic_order": "none"}, "run_times": {"this_property": ["Our DFT code, r²SCAN single point with Bader charges (14 atoms, 225 k-points): 31 s on 16 vCPUs (Intel Xeon)."]}}